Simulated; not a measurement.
{"formula": "GdVO4", "space_group": "I4_1/amd", "property": "the elastic constants, and the bulk, shear and Young's moduli", "method": {"name": "small strains, starting from the crystal as relaxed in RPBE", "program": "our DFT code", "run_in": "RPBE", "as_run": ["Our DFT code strained the relaxed crystal, in RPBE."], "by_quantity": ["bulk modulus: RPBE, Hill's mean"], "in_general": "The cell is strained slightly along each independent direction, its atoms are relaxed, and the elastic constants are read from the stresses, in the ground state's own method and magnetic order. The moduli are Hill's means for a dense polycrystal at 0 K. They say how a perfect crystal gives at first, and nothing of when it yields or breaks. Our DFT code, VASP or ABINIT gives the forces and stresses, and our own scripts fit the constants to them. Outside our DFT code they also relax the atoms, and they correct VASP's stress for its cutoff."}, "notes": ["Our DFT code strained the relaxed crystal, in RPBE."], "caution": "Some of these results are doubtful; see the notes after them.", "values": {"bulk_modulus_in_GPa": 106, "shear_modulus_in_GPa": 42, "Young's_modulus_in_GPa": 112}, "structure": {"origin_choice": 2, "cell": {"a": 7.364, "c": 6.419}, "sites": [["Gd", "4a", 0, 0.75, 0.125], ["V", "4b", 0, 0.25, 0.375], ["O", "16h", 0, 0.0688, 0.2036]], "relaxed_in": "RPBE", "starting_structure": "a measured one from the Crystallography Open Database"}, "notes_on_the_results": {"notes": ["Elastic constants in GPa (atoms relaxed under strains of about 1%, x along a and y in the plane of a and b): C₁₁ = 181, C₁₂ = 34.6, C₁₃ = 72.8, C₃₃ = 264, C₄₄ = 40.0, C₆₆ = 15.9.", "A polycrystal, by Hill's mean: bulk modulus 106 GPa, shear modulus 42.2 GPa, Young's modulus 112 GPa, Poisson's ratio 0.32. The crystal is so anisotropic that the mean is only a rough guide, since Reuss's and Voigt's bounds put the shear modulus between 35.5 and 48.8 GPa."]}, "run_times": {"this_calculation": ["Our DFT code, RPBE relaxation in a fixed cell for the elastic constants, 4 runs (12 atoms, 5×5×5 k-mesh, spin-polarised): from 12 s (4 steps) to 22 s (5 steps) on 16 vCPUs, summing to 74 s.", "Our DFT code, RPBE relaxation in a fixed cell for the elastic constants (12 atoms, 5×5×5 k-mesh, spin-polarised, 2 steps): 17 s on 4 vCPUs (AMD EPYC).", "Together these used 21 vCPU-minutes."]}}